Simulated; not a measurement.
{"formula": "Ru2MnSb", "space_group": "Fm-3m", "property": "magnetic ground state among collinear orders", "method": {"name": "r²SCAN", "program": "dft", "known_error": "On metals of V to Ni other than oxides and halides in our tests, it told rightly whether a magnet has a net moment or is an antiferromagnet in 82 of 96, made strong magnets' net moments 14% too large on average, and gave moments to 13 of 22 that have no magnetic order. Its competing phases and elements may have used any of our builds. Put on one zero, their energies agreed within 0.13 meV per atom in nine of ten, but about one magnetic run in fifty ended in another state."}, "notes": ["The moments are spins alone, and a site's is that within a sphere whose radius is about 0.4 of its atom's shortest bond.", "The values with spin–orbit coupling rest on a further run, with no atom moved and the spins started along c. All the others leave it out.", "Plain r²SCAN's moments in the antiferromagnetic metals that we tested were about right where the measured ones are large, but 1 to 2 μB too high where those are about 2 μB or less. Plain r²SCAN also gives moments, small or large, to many metals that have no magnetic order."], "caution": "Some of these results are doubtful; see the notes after them.", "structure": {"cell": {"a": 6.21}, "sites": [["Ru", "8c", 0.25, 0.25, 0.25], ["Mn", "4a", 0, 0, 0], ["Sb", "4b", 0.5, 0.5, 0.5]], "relaxed_in": "r²SCAN", "starting_structure": "a calculated one from the Materials Project"}, "values": {"magnetic_order": "antiferromagnetic", "kind_of_order_is_decided_in_this_method": true, "net_moment_μB_per_formula_unit": 0.0, "site_moments_μB": {"Ru": [0.18, -0.18], "Mn": [3.85, -3.85]}, "with_spin_orbit": {"sizes_of_spin_moments_μB": {"Ru": 0.17, "Mn": 3.85}}, "without_it_on_the_same_k_points": {"sizes_of_spin_moments_μB": {"Ru": 0.17, "Mn": 3.85}}, "list_of_orders": [{"order": "the ground state's order (spins opposed in half of the Mn–Mn pairs at 4.39 Å and all at 6.20 Å)", "energy_meV_per_magnetic_atom": -2.2}, {"order": "parallel spins", "energy_meV_per_magnetic_atom": 0}, {"order": "spins opposed in 1/3 of the Mn–Mn pairs at 4.39 Å and 1/3 at 6.20 Å", "energy_meV_per_magnetic_atom": 33}, {"order": "spins opposed in 2/3 of the Mn–Mn pairs at 4.39 Å and none at 6.20 Å", "energy_meV_per_magnetic_atom": 66}]}, "ground_state": {"method": "r²SCAN", "program": "dft", "energy_above_hull_meV_per_atom": 0}, "notes_on_the_results": {"notes": ["By their coarse meshes of k-points, the list's energies can be several meV off.", "Spins are opposed in half of the Mn–Mn pairs at 4.39 Å and in all at 6.21 Å. The spins form alternating (111) layers, 3.6 Å apart.", "This is the lowest state found from five collinear starts. The list's distances and energies, per Mn, are from rougher runs with fewer k-points, on the structure relaxed from parallel spins. With the two compared states relaxed and with the full k-points, this state lies 13.0 meV per Mn below parallel spins. The list leaves out further states, from +67 up.", "In its magnetic order, a distortion shifts atoms by up to 0.02 Å, which is averaged out in the structure that is given."]}}